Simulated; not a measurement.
{"formula": "MnTiN2", "space_group": "I4_1/amd", "property": "Bader charges", "method": {"name": "r²SCAN, with Bader's analysis of the density", "program": "our DFT code", "known_error": "In our tests on over 100 crystals, our DFT code's and VASP's mean charges of an element differed by 0.01 e in the median, and by about 0.3 e at most, in perchlorates, where our DFT code's match a calculation with all the electrons."}, "notes": ["A Bader charge is not an oxidation state: in a salt it's usually smaller, and in an alloy it also counts how the atoms share the space.", "Our own script averages the atoms' charges, and gives any maximum of the density on a bond between two like atoms of a non-metal or metalloid to those atoms.", "Electrons between the atoms, as in an electride, count as an atom's unless the density has a maximum there.", "The remaining notes are on the crystal's structure and ground state.", "r²SCAN can give a metal moments that are too large, or that the real one lacks, and can choose the wrong order."], "values": {"mean_charges_e": {"Mn": 1.43, "Ti": 1.97, "N": -1.7}, "mean_basin_volumes_Å3": {"Mn": 8.2, "Ti": 7.5, "N": 11.2}}, "structure": {"origin_choice": 2, "cell": {"a": 4.181, "c": 8.744}, "sites": [["Mn", "4a", 0, 0.75, 0.125], ["Ti", "4b", 0, 0.25, 0.375], ["N", "8e", 0, 0.25, 0.1315]], "relaxed_in": "r²SCAN", "starting_structure": "a calculated one from the Alexandria database"}, "ground_state": {"method": "r²SCAN", "program": "our DFT code", "energy_above_hull_meV_per_atom": 30, "magnetic_order": "ferromagnetic"}, "run_times": {"this_property": ["Our DFT code, r²SCAN single point with Bader charges (8 atoms, 1,152 k-points, spin-polarised): 33 s on 4 vCPUs (AMD EPYC)."]}}